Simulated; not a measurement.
{"formula": "LaCoGe3", "space_group": "I4mm", "property": "sound speeds, the Debye temperature, and rough estimates of the thermal conductivity", "method": {"name": "Christoffel's equation for sound, starting from the crystal as relaxed in optB88-vdW", "program": "VASP 6.6.1", "run_in": "optB88-vdW", "by_quantity": ["Debye temperature, longitudinal speed of sound, transverse speed of sound: optB88-vdW, from the elastic constants"], "in_general": "The elastic constants, from strained cells in the ground state's own method, give the speeds and the Debye temperature. Cahill's model gives the conductivity of a glass, and Slack's formula a rough one for the crystal, with no scattering calculated and the anharmonicity guessed from Poisson's ratio. In our test on 51 measured crystals, with r²SCAN's elastic constants, Slack's was typically off by a factor of 2.6, either way. The ground state's own program gives the stresses. Our own scripts fit the elastic constants to them, and apply the published formulas."}, "values": {"longitudinal_sound_speed_of_a_polycrystal_in_km/s": 4.73, "shear_sound_speed_of_a_polycrystal_in_km/s": 2.67, "Debye_mean_of_the_sound_speeds_in_km/s": 2.97, "highest_sound_speed_in_any_direction_in_km/s": 4.86, "lowest_sound_speed_in_any_direction_in_km/s": 2.53, "acoustic_impedance_of_a_polycrystal_in_MRayl": 34.5, "Debye_temperature_from_the_elastic_constants_in_K": 331, "least_lattice_thermal_conductivity_at_300_K_by_Cahill's_model_in_W/(m_K)": 0.73, "lattice_thermal_conductivity_at_300_K_by_Slack's_formula_in_W/(m_K)": null}, "structure": {"cell": {"a": 4.374, "c": 9.91}, "sites": [["La", "2a", 0, 0, 0], ["Co", "2a", 0, 0, 0.3335], ["Ge", "2a", 0, 0, 0.5659], ["Ge", "4b", 0, 0.5, 0.2421]], "relaxed_in": "optB88-vdW", "starting_structure": "a measured one from the Crystallography Open Database"}, "notes_on_the_results": {"notes": ["Sound, from the elastic constants by VASP's optB88-vdW: in a polycrystal 4.73 km/s lengthwise and 2.67 in shear, from a bulk modulus of 94.0 GPa, a shear modulus of 51.9 GPa and a density of 7.28 g/cm³. Its acoustic impedance is 34.5 MRayl.", "The three waves' speeds in km/s are 4.85, 2.82 and 2.53 along a; 4.67, 2.53 and 2.53 along c. Over all directions they range from 2.53 to 4.86.", "Debye temperature: 331 K, from a mean speed of 2.97 km/s, which is over the single crystal's directions and weights the slowest waves most.", "Cahill's model gives 0.73 W/(m K) at 300 K for the conductivity that its lattice would have as a glass, which is roughly the least that it could have.", "In optB88-vdW it is a metal, whose electrons carry and scatter heat, so Slack's estimate is left out."]}, "run_times": {"this_calculation": ["The learned potential PET-OMat, finite-difference Hessian to precondition DFT's relaxation, 4 runs (5 atoms): 10 to 11 s each on 4 vCPUs (AMD EPYC), summing to 43 s.", "VASP, optB88-vdW relaxation in a fixed cell for the elastic constants, 4 runs (5 atoms, 16×16×16 k-mesh, 3 steps): 14 to 59 min each on 16 vCPUs, summing to 2.3 h.", "Together these used 37 vCPU-hours."]}}